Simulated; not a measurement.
{"formula": "GeSi", "space_group": "F-43m", "property": "point defect", "of": {"defect": "interstitial W"}, "method": {"name": "HSE06 supercell at one k-point, with the atoms relaxed from where r²SCAN left them after a search in PBEsol, and corrected for its size, with r²SCAN's changes of energy in a larger supercell of 128 atoms", "program": "VASP 6.6.1, with our DFT code for the band gap and the permittivities, our DFT code for the step to the valence-band top, and pydefect 0.10.1 for the correction", "known_error": "Twelve levels of V to Ni in five semiconductors, none an oxide or halide, lay 0.2 eV too near the valence band on average and up to 0.75; those tests had no larger supercell, no relaxation in the hybrid and no 4d or 5d guest. This method failed a later check on impurities of many sorts, though it would have passed without the cases in Ge. It missed 11 of 52 measured levels, and we allowed at most a fifth. With each missed one put at a band edge, it was off by 17% of the gap on average, and a guess of mid-gap by 24%. That leaves out 54 more, which it hadn't settled or hadn't been run for. Of the 33 in hosts other than Ge it missed 2, and was off by 9%, against that guess's 24%. Any check of this hybrid's levels against measurement, here or in the notes, used r²SCAN's step from the supercell's highest filled level to the valence-band top. None was repeated with the hybrid's own step, which is used here. That step is calculated in our DFT code, and is taken to be the same in VASP."}, "notes": ["Where W has a partly filled d or f shell, its levels are less sure, since its starting structures and spins come from semilocal functionals, and a hybrid too can misplace such a shell.", "Each charge's spin was chosen at a k-point that splits degenerate levels, and in PBEsol unless another came close there, so a higher one may be the true one. Only its likeliest places were calculated, so a lower one may have been missed. Only the nearest neighbours are listed, so longer bonds may be left out.", "Spin–orbit coupling is left out, though it is strong in the 5d shell of W, so any level or spin that involves that shell is less sure."], "caution": "Some of these results are doubtful; see the notes after them.", "values": {"host_band_gap_eV": 1.1, "stable_charges": [1, 0], "transition_levels": [{"charges": "+1/0", "above_valence_band_eV": 0.37, "below_conduction_band_eV": 0.73}], "capture_of_a_carrier": {"charge_before": 1, "captures": "electron", "zero_phonon_line_eV": 0.73, "relaxation_energy_eV": 0.09, "mean_phonon_energy_meV": 31, "huang_rhys_factor": null, "classical_barrier_to_nonradiative_capture_eV": null, "emission_peak_if_radiative_eV": 0.64, "emission_width_at_300_K_eV": 0.17}}, "structure": {"cell": {"a": 5.545}, "sites": [["Ge", "4a", 0, 0, 0], ["Si", "4c", 0.25, 0.25, 0.25]], "relaxed_in": "r²SCAN", "starting_structure": "a calculated one from the Materials Project"}, "ground_state": {"method": "r²SCAN", "program": "our DFT code", "energy_above_hull_meV_per_atom": 13, "magnetic_order": "none"}, "notes_on_the_results": {"notes": ["Charges from +4 to −2 were calculated, in a supercell of 54 atoms whose images lie 11.8 Å apart. There, at one mean-value k-point, away from Γ, VASP relaxed 23 defect structures with PBEsol, and then, with r²SCAN, the best at each charge that the defect held. A relaxation stops, often at its first step in the second functional, once it is predicted to gain under 4 meV more in the first or 8 meV in the second, and that gain is counted. One that runs out of steps may have up to 50 meV left. The size correction (after Kumagai and Oba) uses a static permittivity of 13.0.", "VASP then relaxed the perfect cell and seven of the defect's structures in HSE06, on the same lattice. The perfect cell's atoms hardly moved. The valence-band top is the perfect cell's highest level, moved by HSE06's own step from its k-point to the true top, and the gap of 1.1 eV is HSE06's by our DFT code. The step from the perfect cell's highest filled level to the valence-band top is 0.26 eV, by two HSE06 runs in our DFT code on r²SCAN's structures: the perfect supercell at its one k-point, and the crystal's own cell on a k-mesh. Having only one k-point shifts that level, usually downwards through the exact exchange, and counting the step from it cancels that error.", "With r²SCAN, VASP also relaxed the states that are stable or nearly so in a larger supercell, of 128 atoms whose images lie 15.7 Å apart, and corrected them likewise. That changed their energies by 0.00 eV at +2, +0.06 eV at +1 and +0.01 eV at 0. HSE06 wasn't run in that cell, and its energies at those charges are given the same changes.", "As the Fermi level rises through the gap, the defect's charge goes from +1 to 0. (+1/0) lies 0.37 eV above the valence-band top and 0.73 eV below the conduction-band bottom. No negative state was found to be stable in the gap (though the crossing (0/−1) lies only 0.29 eV inside the conduction band).", "Counting from the valence-band top, the study from r²SCAN's energies, in the same gap, has (+1/0) at 0.37 eV.", "At a charge of +1, with one unpaired electron and 57% of the atoms' spin on one W, it has 4 Si at 2.40 to 2.51 Å and 6 Ge at 2.79 to 2.85 Å. At a charge of 0, it has 4 Si at 2.41 to 2.48 Å and 6 Ge at 2.81 to 2.85 Å.", "The defect's own relaxation in HSE06 gained 0.01 eV at +4, 0.01 eV at +3, 0.00 eV at +2, 0.01 eV at +1, 0.00 eV at 0, 0.00 eV at −1 and 0.00 eV at −2.", "At a charge of +1 the defect can capture an electron from the conduction-band bottom, which frees 0.73 eV. The atoms then move, by 1.4 amu^½ Å in mass-weighted distance, and give 0.09 eV to phonons, so the emission peaks at 0.64 eV. By the forces that set off that motion, the phonons' mean energy is 31 meV. That makes the band 0.13 eV wide at half its height in the cold, and 0.17 eV at 300 K. The classical barrier to capture and the Huang–Rhys factor are too sensitive to the small forces that were left on the initial structure to be given. Any error in HSE06's gap passes into these energies. Stiff modes rule the phonons' mean energy, so a Huang–Rhys factor made from it would be a lower bound. This isn't the light of a transition within W's own d or f shells, which wasn't calculated. In our one test, HSE06 put the emission of C in GaN 0.6 eV too low.", "Another form of this crystal is 5 meV per atom lower, so this one may be unstable to a distortion that this supercell can't hold.", "The remaining notes are on the crystal's structure and ground state.", "At its size, the gap in r²SCAN is typically 20 to 40% too narrow, by our tests, and can be under half the real one."]}, "run_times": {"this_property": ["Our DFT code, r²SCAN single point (2 atoms, 6×6×6 k-mesh): 2 s on 4 vCPUs (AMD EPYC 9R05).", "Our DFT code, HSE06 single point with band energies (2 atoms, 7×7×7 k-mesh, bands at 3 k-points): 6 s on 16 vCPUs (AMD EPYC).", "Our DFT code, r²SCAN single point with band energies (2 atoms, 432 k-points, bands at 4 k-points): 3 s on 4 vCPUs (Intel Xeon 6975P-C).", "Our DFT code, r²SCAN DFPT Γ-point phonons, permittivity and Born charges with their ground state (2 atoms, 7×7×7 k-mesh, 10×10×10 k-mesh for the density and further k-points of its own for the field's response): 12 s on 4 vCPUs (Intel Xeon 6975P-C).", "pydefect, finite-size charge corrections, 37 runs: 2 to 3 s each on 4 vCPUs, summing to 91 s.", "Our DFT code, HSE06 single point of the perfect supercell for the step to the valence-band top (54 atoms, 1 k-point): 18 s on 16 vCPUs (Intel Xeon).", "Our DFT code, HSE06 single point with band edges for the step to the valence-band top (2 atoms, 576 k-points): 9 s on 16 vCPUs (Intel Xeon).", "Its runs, timed or not, include those on the perfect crystal, and the semilocal search for the defect's structures."]}}